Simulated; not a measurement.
{"formula": "C19H16N2", "space_group": "P-1", "property": "Bader charges", "method": {"name": "r²SCAN+rVV10, with Bader's analysis of the density", "program": "our DFT code", "known_error": "In our tests on over 100 crystals, our DFT code's and VASP's mean charges of an element differed by 0.01 e in the median, and by about 0.3 e at most, in perchlorates, where our DFT code's match a calculation with all the electrons."}, "notes": ["Sites are numbered by element in the order of the structure's list, and are given only where an element's atoms differ by 0.05 e or more.", "A Bader charge is not an oxidation state: in a salt it's usually smaller, and in an alloy it also counts how the atoms share the space.", "Our own script averages the atoms' charges, and gives any maximum of the density on a bond between two like atoms of a non-metal or metalloid to those atoms.", "The remaining notes are on the crystal's structure and ground state.", "In a crystal of molecules, the gap in r²SCAN+rVV10 was typically 35 to 45% narrower than by G₀W₀ in our tests."], "values": {"mean_charges_e": {"C": 0.09, "H": 0.07, "N": -1.35}, "charges_of_unlike_sites_e": {"C1": -0.04, "C2": 0.42, "C3": -0.04, "C4": -0.01, "C5": -0.01, "C6": -0.03, "C7": -0.05, "C8": -0.01, "C9": -0.01, "C10": -0.01, "C11": -0.02, "C12": 0.0, "C13": -0.03, "C14": 1.09, "C15": -0.02, "C16": -0.04, "C17": 0.55, "C18": -0.04, "C19": -0.03, "H1": 0.06, "H2": 0.04, "H3": 0.02, "H4": 0.04, "H5": 0.01, "H6": 0.06, "H7": 0.04, "H8": 0.03, "H9": 0.02, "H10": 0.52, "H11": 0.05, "H12": 0.01, "H13": 0.04, "H14": 0.03, "H15": 0.03, "H16": 0.04}, "mean_basin_volumes_Å3": {"C": 10.3, "H": 6.7, "N": 14.5}}, "structure": {"cell": {"a": 4.565, "b": 12.574, "c": 11.991, "alpha": 100.93, "beta": 91.66, "gamma": 95.74}, "sites": [["C", "2i", -0.0344, 0.2972, 0.0282], ["C", "2i", 0.0183, 0.0489, 0.697], ["C", "2i", 0.055, 0.6071, 0.745], ["C", "2i", 0.0717, 0.9573, 0.745], ["C", "2i", 0.0686, 0.2947, 0.2259], ["C", "2i", 0.08, 0.2475, 0.1112], ["C", "2i", 0.1648, 0.6069, 0.9415], ["C", "2i", 0.1277, 0.1323, 0.3159], ["C", "2i", 0.1768, 0.5577, 0.8273], ["C", "2i", 0.1778, 0.1503, 0.7342], ["C", "2i", 0.2491, 0.6826, 0.4333], ["C", "2i", 0.1925, 0.2427, 0.3142], ["C", "2i", 0.2939, 0.9691, 0.8304], ["C", "2i", 0.2857, 0.0898, 0.3988], ["C", "2i", 0.3235, 0.4556, 0.7946], ["C", "2i", 0.3942, 0.1597, 0.8201], ["C", "2i", 0.4682, 0.7467, 0.5223], ["C", "2i", 0.3912, 0.303, 0.3996], ["C", "2i", 0.4533, 0.0701, 0.8676], ["H", "2i", -0.021, 0.26, 0.9395], ["H", "2i", 0.0276, 0.7046, 0.4524], ["H", "2i", 0.0628, 0.5702, 0.6558], ["H", "2i", 0.1364, 0.2192, 0.6961], ["H", "2i", 0.2481, 0.5952, 0.4291], ["H", "2i", 0.1807, 0.1724, 0.0869], ["H", "2i", 0.2578, 0.5691, 0.0067], ["H", "2i", 0.2984, 0.7006, 0.3497], ["H", "2i", 0.2546, 0.3962, 0.8471], ["H", "2i", 0.2955, 0.9311, 0.4341], ["H", "2i", 0.3441, 0.8997, 0.8661], ["H", "2i", 0.2732, 0.4181, 0.7055], ["H", "2i", 0.3705, 0.9206, 0.0676], ["H", "2i", 0.4789, 0.7621, 0.1491], ["H", "2i", 0.4455, 0.3894, 0.4024], ["H", "2i", 0.4367, 0.5264, 0.1934], ["N", "2i", 0.1995, 0.9813, 0.3882], ["N", "2i", 0.5156, 0.854, 0.5233]], "relaxed_in": "r²SCAN+rVV10", "starting_structure": "a measured one from the Crystallography Open Database"}, "ground_state": {"method": "r²SCAN+rVV10", "program": "our DFT code", "energy_above_hull_meV_per_atom": 135, "magnetic_order": "none"}, "notes_on_the_results": {"notes": ["The remaining notes are on the crystal's structure and ground state.", "Its volume ends 8% smaller than in the measured structure from which it began. The calculation leaves out thermal and zero-point expansion."]}, "run_times": {"this_property": ["Our DFT code, r²SCAN+rVV10 single point with Bader charges (74 atoms, 72 k-points): 49 s on 16 vCPUs (Intel Xeon)."]}}